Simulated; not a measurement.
{"formula": "CeY2S3", "space_group": "Immm", "property": "relaxed structure and formation energy", "method": {"name": "r²SCAN", "program": "dft", "known_error": "On compounds other than oxides and halides in our tests, it missed measured formation enthalpies by 0.06 eV per atom and volumes by 1.6% on average. Its competing phases and elements may have used any of our builds. Put on one zero, their energies agreed within 0.13 meV per atom in nine of ten, but about one magnetic run in fifty ended in another state."}, "notes": ["A learned potential took the relaxation's first steps, and DFT finished it. No distortion of lower symmetry was looked for, except any that an order of spins or orbitals brings, so the crystal may be unstable against one.", "The hull is built from a list of measured and predicted phases of these elements, in the same method. Most of those were relaxed by a learned potential and then loosely by DFT, which in a few left the potential's cell as it was.", "In our tests the cohesive energies of 22 transition metals missed by 0.4 eV per atom on average, and a compound carries its elements' errors in proportion.", "The states at the Fermi level are averaged over about 0.1 eV.", "A label such as S1 counts that element's sites, in the structure's order.", "The formation energy is relative to fcc Ce, hcp Y (ferromagnetic in r²SCAN, unlike the real metal; the moments lower that metal by about 40 meV per Y atom) and orthorhombic S₈.", "Our list of phases has no other structure of this formula, so none was compared.", "r²SCAN leaves the 4f electron of trivalent Ce at the Fermi level, which can make an insulator a metal. A partly filled 4f shell has several states in r²SCAN, and a calculation can end in one that is up to 0.1 eV per atom above the lowest.", "r²SCAN can give a metal moments that are too large, or that the real one lacks, and can choose the wrong order.", "The moment on Ce is the spin alone, without the orbital moment, which opposes the spin and is usually larger."], "structure": {"cell": {"a": 3.944, "b": 5.629, "c": 11.962}, "sites": [["Ce", "2a", 0, 0, 0], ["Y", "4i", 0, 0, 0.3362], ["S", "2d", 0.5, 0, 0.5], ["S", "4j", 0.5, 0, 0.1751]], "relaxed_in": "r²SCAN", "before_relaxation": {"source": "a calculated one from the Alexandria database", "space_group": "Immm", "cell": {"a": 3.934, "b": 5.604, "c": 11.902}, "sites": [["Ce", "2a", 0, 0, 0], ["Y", "4i", 0, 0, 0.3343], ["S", "2d", 0.5, 0, 0.5], ["S", "4j", 0.5, 0, 0.1719]]}}, "values": {"formation_energy_eV_per_atom": -2.285, "energy_above_hull_meV_per_atom": 14, "cohesive_energy_eV_per_atom": 5.8, "band_gap_eV": 0.0, "states_at_fermi_level_per_eV_per_atom": 0.61, "unenhanced_sommerfeld_coefficient_mJ_per_K2_per_mol_of_atoms": 1.44, "density_g_per_cm3": 5.18, "volume_Å3_per_atom": 22.13, "magnetic_order": "antiferromagnetic", "kind_of_order_is_decided_in_this_method": true, "net_moment_μB_per_formula_unit": 0.0, "dimensions_of_bonding": 3, "is_polar": false, "nearest_neighbours_Å": {"Y–S": 2.76, "Ce–S": 2.81}, "neighbours": {"Ce": "6 S (2 at 2.81 and 4 at 2.88 Å), 2 Ce at 3.94 Å and 10 Y (8 at 3.96 and 2 at 4.02 Å) [CeS₆ octahedron, angles 87 to 93°]", "Y": "6 S (2 at 2.76, 2 at 2.78 and 2 at 2.82 Å) [YS₆ octahedron]", "S1": "4 Y at 2.78 Å and 2 Ce at 2.81 Å", "S2": "4 Y (2 at 2.76 and 2 at 2.82 Å) and 2 Ce at 2.88 Å"}, "shortest_distances_of_other_pairs_Å": {"Y–Y": 3.92}, "lowest_mixture_of_other_formulas": [{"formula": "CeYS2", "space_group": "R-3m", "share_of_atoms": 0.667, "formation_energy_eV_per_atom": -2.317, "structure_is_by_analogy": true}, {"formula": "YS", "space_group": "Fm-3m", "share_of_atoms": 0.333, "formation_energy_eV_per_atom": -2.264, "structure_is_from": "the Materials Project"}], "energy_above_that_mixture_meV_per_atom": 14}, "notes_on_the_results": {"notes": ["Through its 6 S, Ce shares edges with 2 Ce and 10 Y, and corners with 2 Ce (Ce–S–Ce 180°) and 4 Y. Through its 6 S, Y shares edges with 5 Ce and 7 Y, and corners with 2 Ce and 4 Y (Y–S–Y 174 to 180°).", "The relaxed crystal is itself among the listed phases, one from Alexandria."]}, "run_times": {"relaxation_and_ground_state": ["The learned potential PET-MAD, first guess at the structure, which DFT may not use (6 atoms): 13 s on 4 vCPUs (AMD EPYC).", "r²SCAN single point, 6 runs (6 atoms, spin-polarised): from 33 s (64 k-points) to 2.2 min (648 k-points) on 4 vCPUs (Intel Xeon), summing to 8.3 min.", "r²SCAN single point, 5 runs (12 atoms, spin-polarised): from 30 s (160 k-points, light settings) to 85 s (7×7×7 k-mesh) on 16 vCPUs (Intel Xeon), summing to 4.2 min.", "r²SCAN relaxation, 2 runs (spin-polarised): 90 s (6 atoms, 320 k-points, 6 steps) and 2.7 min (12 atoms, 180 k-points, 5 steps) on 16 vCPUs (Intel Xeon).", "r²SCAN relaxation (12 atoms, 7×7×7 k-mesh, spin-polarised, 4 steps): 11 min on 32 vCPUs (Intel Xeon).", "r²SCAN single point (6 atoms, 320 k-points, light settings): 7 s on 4 vCPUs (Intel Xeon).", "r²SCAN relaxation, with its SCF unconverged (12 atoms, 7×7×7 k-mesh, spin-polarised): 53 s on 16 vCPUs (AMD EPYC).", "r²SCAN single point with band energies (12 atoms, 7×7×7 k-mesh, bands at 272 k-points, spin-polarised): 6.0 min on 16 vCPUs (Intel Xeon).", "Together these used 10 vCPU-hours."]}}